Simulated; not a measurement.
{"case": "S in place of Si at the interface of C54-TiSi₂(111) on Si(001)", "method": "The results below are calculated by density functional theory, and not measured. Each follows the name of its functional. The learned potential PET-MAD relaxed 312 starting structures. From its lowest, undistorted sites, forms found in other regions and displacements of the best, r²SCAN in our DFT code (PAW, 500 eV, Gaussian smearing of 0.1 eV) relaxed 35 to 0.02 eV/Å on a shifted 3×2 k-mesh, and gave the listed sites' values on 6×4. The slab has a dipole correction. Its two ends are held, at the distance that PET-MAD's relaxation or else the clean cell gave, unless r²SCAN's stress across it was over 0.3 GPa and so reset that. HSE06, also in our DFT code, ran on the whole cell at r²SCAN's structures. Its value is its difference from r²SCAN on 3×2, added to r²SCAN's. Taking that on 2×1 instead moves the energies and shifts that are given by up to 0.03 eV. For 5 of HSE06's sites our DFT code warned that a state with a gap or unpaired electrons might lie lower, which wasn't pursued. Band edges are the bulk crystal's in the same functional, placed in the cell by the potential at its atoms. For the lower density, only each region's lowest site, and any undistorted rival of a distorted one, were relaxed again by r²SCAN in a wider cell, with spin where they had it and values on 3×3. The meshes leave a change of under about 0.03 eV between the densities unresolved. A site has spin only where a moment is given. Nothing has spin–orbit coupling.", "check_against_measurements": "This method failed its check against measurements: r²SCAN missed 14 segregation and partition energies at silicides and germanides by 0.46 eV (root mean square), against 0.28 eV for guessing zero, though nearly all of those rest on one study each and about half weren't at equilibrium. Its shifts at the lowest site missed 22 measured changes in the effective barrier, mostly at unknown densities of dopant, by 0.26 eV, against 0.29 eV for guessing no change, and had the right sign for only 11 of the 15 that were 0.1 eV or more. No measurement tested the segregation energy from the semiconductor's interior, which site is lowest, the barriers themselves, or any value in HSE06 or at the lower density.", "numerical_checks": "In 24 cases at contacts, r²SCAN single points in VASP came within 0.08 eV of our DFT code's for one segregation energy each and any shift, and a finer k-mesh moved those by up to 0.04 eV. A longer search found no lower site for that energy but for a form of Se in Si that only a dense sheet can take. A slab thinner by a fifth moved four dopants' energies at one contact by up to 0.07 eV from the semiconductor's interior and 0.13 eV from the metal's.", "limits": "This is one ordered interface at 0 K, with one dopant atom in each cell. It has no steps, dislocations, vacancies, clusters or second phases, which can dominate a real sample, and nothing tests whether so much of the dopant would dissolve.", "interface": "Calculated figures here are r²SCAN's, unless another method is named. C54-TiSi₂ (space group Fddd, with a = 8.23, b = 4.78 and c = 8.52 Å before straining) is laid with its (111) face on Si(001), and its [1 0 −1] direction along the semiconductor's [1 1 0]. The semiconductor has r²SCAN's own lattice, and the contact is strained to fit it, by −2.5% along that direction and +1.2% across it, with a shear strain of 1.3%. That leaves it under a mean compression of 1.7 GPa, which a relaxed film lacks. That stress raises a dopant's energy inside the contact by about 0.05 eV for each 5 Å³ that it adds, and does the opposite for one that shrinks the crystal. This orientation was picked because it fits a small cell, and needn't be the one in which a real film grows. The Si ends in a plane of 6 Si, with 2 bonds between those atoms. The next plane has 1 Si, and the one over it 4 Ti and 3 Si. At the interface, 1 Si lies off the contact's own sites, and is counted with it. The bonds from the semiconductor to the contact, up to 1.2 times the sum of the covalent radii, are 19 Si–Ti of 2.52 to 3.12 Å and 5 Si–Si of 2.36 to 2.57 Å. The slab has 30 Å of the semiconductor under 16 Å of the contact. The contact's far face is held on the strained crystal's sites, and is bare. Hydrogen closes every bond of the semiconductor's far face. The learned potential PET-MAD searched over where each crystal ends and how the two lie, with single atoms of Ti and Si added or removed, and r²SCAN relaxed 10 of its lowest structures. The lowest of those was taken. Short anneals with that potential then found no lower arrangement of the same atoms. The search may have missed a lower structure, and kept only abrupt ones, so any mixing or further reaction of the two crystals is left out. The structure wasn't compared with a measured one.", "definitions": "The segregation energy is that of the cell with S on the lowest site found at the interface, less that with it on the lowest found in one side's interior, both in place of Si. It is negative where the dopant prefers the interface, which reaches from about 4.0 Å under the boundary to 3.9 Å over it. The boundary is the height at which Si, below, meets C54-TiSi₂. The energies in sites count from that lowest site at the interface. Every cell is neutral and has one dopant, so in an interior too the dopants form a sheet. Its carriers can pass to the other side, 1 to 2 nm away, so that reference isn't a bulk crystal's at a set Fermi level. The shift is the doped cell's barrier for electrons less the clean cell's, from the electrostatic potential at the deep atoms of each side, so that it includes any band bending in the first 1 to 2 nm. The barrier for holes changes by as much the other way. A barrier lies between the Fermi level and a band edge of bulk Si, and is negative where the Fermi level is in that band. S was also tried in place of Ti or as an interstitial, with DFT only where the potential put that near the lowest. Sites that replace different atoms are compared at the chemical potentials that the crystals Si and TiSi₂ set.", "warnings": ["Some of these results are doubtful; see the notes after them."], "dopant_density_in_1e14_per_cm2": 1.12, "segregation_energy_eV": {"from the interior of Si": {"r2SCAN": null, "HSE06": null}, "from the interior of C54-TiSi₂": {"r2SCAN": -0.61, "HSE06": -0.6}}, "electron_barrier_shift_eV": {"r2SCAN": 0.01, "HSE06": 0.0}, "lowest_site_at_the_interface": {"relaxed_in": "r2SCAN", "place": "the second atomic layer of C54-TiSi₂", "sort": "in place of Si", "height_over_the_boundary_A": 0.6, "neighbours": "4 Ti at 2.45 to 2.90 Å and 3 Si at 2.60 to 2.85 Å", "replaces_atom": 164}, "partition_energy_eV": {"inside C54-TiSi₂ less inside Si": {"r2SCAN": null, "HSE06": null}}, "barriers_eV": {"r2SCAN": {"clean": {"for electrons": 0.34, "for holes": 0.44}, "doped": {"for electrons": 0.35, "for holes": 0.43}}, "HSE06": {"clean": {"for electrons": 0.49, "for holes": 0.66}, "doped": {"for electrons": 0.49, "for holes": 0.66}}}, "at_a_lower_density_in_r2SCAN": {"dopant_density_in_1e14_per_cm2": 0.56, "segregation_energy_eV": {"from the interior of Si": -2.34, "from the interior of C54-TiSi₂": -0.57}, "electron_barrier_shift_eV": 0.01, "neighbours_at_the_interface": "4 Ti at 2.45 to 2.85 Å and 3 Si at 2.57 to 2.84 Å"}, "sites": [{"relaxed_in": "r2SCAN", "place": "the interior of Si", "sort": "in place of Si", "height_over_the_boundary_A": -13.9, "neighbours": "2 Si at 2.21 Å", "replaces_atom": 98, "an_atom_beside_it_bonds_to_one_beside_its_copy_in_the_next_cell": true, "largest_move_of_another_atom_A": 0.8, "counts_as_the_interface": false, "energy_eV": {"r2SCAN": 1.83, "HSE06": 1.81}, "raises_the_upper_ends_levels_against_the_lowers_by_eV": {"r2SCAN": -0.19}}, {"relaxed_in": "r2SCAN", "place": "the seventh atomic layer of Si", "sort": "in place of Si", "height_over_the_boundary_A": -8.7, "neighbours": "4 Si at 2.35 to 2.64 Å", "replaces_atom": 102, "counts_as_the_interface": false, "energy_eV": {"r2SCAN": 2.13}, "raises_the_upper_ends_levels_against_the_lowers_by_eV": {"r2SCAN": 0.33}}, {"relaxed_in": "r2SCAN", "place": "the third atomic layer of Si", "sort": "in place of Si", "height_over_the_boundary_A": -3.5, "neighbours": "3 Si at 2.27 to 2.35 Å", "replaces_atom": 128, "largest_move_of_another_atom_A": 0.9, "counts_as_the_interface": true, "energy_eV": {"r2SCAN": 0.68, "HSE06": 0.57}, "electron_barrier_shift_eV": {"r2SCAN": -0.23, "HSE06": -0.32}}, {"relaxed_in": "r2SCAN", "place": "the first atomic layer of Si", "sort": "in place of Si", "height_over_the_boundary_A": -0.4, "neighbours": "2 Si at 2.25 to 2.87 Å and 3 Ti at 2.44 to 2.91 Å", "replaces_atom": 130, "moved_off_that_site_A": 0.4, "largest_move_of_another_atom_A": 1.2, "counts_as_the_interface": true, "energy_eV": {"r2SCAN": 0.17}, "electron_barrier_shift_eV": {"r2SCAN": -0.01}}, {"relaxed_in": "r2SCAN", "place": "the interface", "sort": "as an interstitial", "height_over_the_boundary_A": -0.3, "neighbours": "1 Si at 2.17 Å and 2 Ti at 2.40 to 2.46 Å", "largest_move_of_another_atom_A": 0.8, "counts_as_the_interface": true, "energy_eV": {"r2SCAN": 0.03}, "electron_barrier_shift_eV": {"r2SCAN": 0.1}}, {"relaxed_in": "r2SCAN", "place": "the first atomic layer of Si", "sort": "in place of Si", "height_over_the_boundary_A": -0.2, "neighbours": "1 Si at 2.27 Å and 3 Ti at 2.41 to 2.59 Å", "replaces_atom": 138, "an_atom_beside_it_bonds_to_one_beside_its_copy_in_the_next_cell": true, "largest_move_of_another_atom_A": 0.8, "counts_as_the_interface": true, "energy_eV": {"r2SCAN": 0.06, "HSE06": 0.11}, "electron_barrier_shift_eV": {"r2SCAN": null, "HSE06": null}}, {"relaxed_in": "r2SCAN", "place": "the first atomic layer of C54-TiSi₂", "sort": "in place of Si", "height_over_the_boundary_A": 0.4, "neighbours": "1 Si at 2.20 Å and 3 Ti at 2.39 to 2.74 Å", "replaces_atom": 184, "largest_move_of_another_atom_A": 0.8, "counts_as_the_interface": true, "energy_eV": {"r2SCAN": 0.09}, "electron_barrier_shift_eV": {"r2SCAN": 0.06}}, {"relaxed_in": "r2SCAN", "place": "the second atomic layer of C54-TiSi₂", "sort": "in place of Si", "height_over_the_boundary_A": 0.6, "neighbours": "4 Ti at 2.45 to 2.90 Å and 3 Si at 2.60 to 2.85 Å", "replaces_atom": 164, "counts_as_the_interface": true, "energy_eV": {"r2SCAN": 0.0, "HSE06": 0.0}, "electron_barrier_shift_eV": {"r2SCAN": 0.01, "HSE06": 0.0}}, {"relaxed_in": "r2SCAN", "place": "the interior of C54-TiSi₂", "sort": "in place of Si", "height_over_the_boundary_A": 7.1, "neighbours": "5 Ti at 2.45 to 2.76 Å and 3 Si at 2.56 to 2.71 Å", "replaces_atom": 243, "counts_as_the_interface": false, "energy_eV": {"r2SCAN": 0.64}}, {"relaxed_in": "r2SCAN", "place": "the interior of C54-TiSi₂", "sort": "in place of Si", "height_over_the_boundary_A": 8.0, "neighbours": "5 Ti at 2.43 to 2.74 Å and 3 Si at 2.61 to 2.73 Å", "replaces_atom": 228, "counts_as_the_interface": false, "energy_eV": {"r2SCAN": 0.61, "HSE06": 0.6}}], "change_in_an_electrons_potential_energy": {"about": "In r²SCAN, with the dopant on that lowest site: the median over the other atoms in slices of 4 Å, against the deep atoms of Si.", "height_over_the_boundary_A": [-30, -26, -22, -18, -14, -10, -6, -2, 2, 6, 10, 14], "eV": [0.0, 0.0, 0.0, 0.0, 0.0, 0.0, 0.0, -0.02, -0.06, -0.02, -0.01, -0.01]}, "why_null": ["For r²SCAN's segregation energy from Si, HSE06's segregation energy from Si, r²SCAN's partition energy, HSE06's partition energy and a shift in sites: a site's form may exist only in a dense sheet, and no wider cell bore it out."], "structures": {"about": "Cartesian positions in Å, both relaxed in r²SCAN. The doped one has the lowest site at the interface, and began from PET-MAD's relaxed structure. Atoms count from 1.", "cell": [[7.6993, 0.0, 0.0], [0.0, 11.5489, 0.0], [0.0, 0.0, 60.6625]], "boundary_z": 38.3, "held_atoms": [1, 2, 9, 10, 17, 18, 25, 26, 33, 34, 41, 42, 49, 50, 51, 52, 53, 54, 55, 56, 57, 58, 59, 60, 203, 204, 205, 206, 219, 220, 221, 222, 235, 236, 237, 238, 251, 252, 253, 254], "clean": ["Si 1.613 9.619 7.873", "Si 1.961 11.544 9.159", "Si 3.881 7.694 10.517", "Si 3.844 9.618 11.877", "Si 5.769 5.768 13.237", "Si 5.772 7.693 14.598", "Si 7.697 3.843 15.958", "Si 7.697 5.767 17.319", "Si 1.613 1.920 7.873", "Si 1.961 3.844 9.159", "Si 3.881 11.543 10.518", "Si 3.844 1.919 11.877", "Si 5.769 9.618 13.237", "Si 5.772 11.542 14.598", "Si 7.697 7.692 15.958", "Si 7.697 9.617 17.319", "Si 1.613 5.769 7.873", "Si 1.961 7.694 9.159", "Si 3.881 3.844 10.517", "Si 3.844 5.769 11.877", "Si 5.769 1.918 13.237", "Si 5.772 3.843 14.597", "Si 7.697 11.542 15.958", "Si 7.697 1.918 17.319", "Si 5.462 9.619 7.874", "Si 5.810 11.544 9.159", "Si 0.032 7.694 10.517", "Si 7.694 9.618 11.877", "Si 1.920 5.768 13.237", "Si 1.922 7.693 14.597", "Si 3.847 3.843 15.957", "Si 3.847 5.767 17.319", "Si 5.462 1.920 7.873", "Si 5.811 3.844 9.159", "Si 0.032 11.543 10.517", "Si 7.694 1.919 11.877", "Si 1.920 9.618 13.237", "Si 1.922 11.542 14.597", "Si 3.847 7.692 15.958", "Si 3.847 9.617 17.319", "Si 5.462 5.769 7.874", "Si 5.810 7.694 9.159", "Si 0.032 3.844 10.517", "Si 7.694 5.769 11.877", "Si 1.920 1.918 13.237", "Si 1.922 3.843 14.597", "Si 3.847 11.542 15.958", "Si 3.847 1.918 17.318", "H 0.140 9.620 7.670", "H 2.180 9.618 6.500", "H 0.139 1.919 7.671", "H 2.179 1.920 6.500", "H 0.139 5.769 7.670", "H 2.180 5.769 6.500", "H 6.028 9.619 6.500", "H 3.989 9.619 7.672", "H 3.989 1.919 7.672", "H 6.028 1.919 6.500", "H 6.028 5.769 6.500", "H 3.989 5.769 7.673", "Si 1.922 1.918 18.679", "Si 1.922 3.842 20.042", "Si 3.847 11.541 21.400", "Si 3.848 1.915 22.763", "Si 5.773 9.617 24.120", "Si 5.771 11.537 25.488", "Si 7.699 7.697 26.848", "Si 7.698 9.619 28.219", "Si 1.932 5.773 29.555", "Si 1.918 7.683 30.941", "Si 3.842 3.825 32.275", "Si 1.922 5.766 18.680", "Si 1.922 7.691 20.041", "Si 3.847 3.842 21.404", "Si 3.848 5.766 22.766", "Si 5.772 1.914 24.126", "Si 5.774 3.837 25.489", "Si 7.696 11.537 26.847", "Si 0.001 1.908 28.211", "Si 1.924 9.614 29.587", "Si 1.938 11.531 30.966", "Si 3.855 7.686 32.285", "Si 1.922 9.616 18.680", "Si 1.923 11.542 20.039", "Si 3.847 7.690 21.402", "Si 3.847 9.617 22.761", "Si 5.773 5.765 24.128", "Si 5.775 7.696 25.483", "Si 0.002 3.836 26.849", "Si 0.001 5.767 28.201", "Si 1.923 1.901 29.579", "Si 1.928 3.847 30.904", "Si 3.872 0.005 32.345", "Si 5.771 1.918 18.679", "Si 5.771 3.842 20.041", "Si 7.696 11.542 21.398", "Si 7.696 1.914 22.763", "Si 1.921 9.619 24.119", "Si 1.923 11.538 25.488", "Si 3.843 7.698 26.831", "Si 3.843 9.607 28.213", "Si 5.761 5.772 29.539", "Si 5.775 7.672 30.925", "Si 7.695 3.896 32.238", "Si 5.772 5.767 18.680", "Si 5.772 7.691 20.041", "Si 7.696 3.840 21.403", "Si 7.696 5.765 22.763", "Si 1.922 1.913 24.123", "Si 1.921 3.838 25.482", "Si 3.847 11.536 26.853", "Si 3.846 1.913 28.212", "Si 5.768 9.608 29.574", "Si 5.761 11.537 30.927", "Si 7.689 7.646 32.308", "Si 5.771 9.616 18.679", "Si 5.771 11.542 20.038", "Si 7.696 7.691 21.402", "Si 7.696 9.619 22.759", "Si 1.921 5.765 24.123", "Si 1.918 7.695 25.477", "Si 3.844 3.836 26.844", "Si 3.842 5.775 28.182", "Si 5.775 1.917 29.570", "Si 5.760 3.863 30.905", "Si 7.678 11.518 32.282", "Si 3.830 5.750 33.620", "Si 5.869 1.981 35.017", "Si 5.734 3.862 36.501", "Si 0.124 11.241 37.838", "Si 3.899 9.591 33.672", "Si 5.705 5.711 35.012", "Si 5.696 7.583 36.441", "Si 7.649 4.513 37.838", "Si 3.860 1.950 33.712", "Si 5.806 9.567 35.093", "Si 5.909 0.021 36.325", "Si 0.091 7.155 37.721", "Si 0.005 5.739 33.724", "Si 1.812 1.990 34.929", "Si 1.864 3.818 36.444", "Si 3.823 0.622 37.142", "Si 7.676 9.575 33.644", "Si 1.980 5.737 35.074", "Si 1.965 7.712 36.377", "Si 3.824 2.926 37.617", "Si 7.666 1.963 33.528", "Si 1.930 9.582 34.946", "Si 1.792 0.007 36.178", "Si 3.771 7.650 37.939", "Ti 1.725 3.331 39.183", "Ti 4.665 9.131 40.071", "Si 3.154 7.198 40.528", "Si 3.262 5.378 38.974", "Si 2.482 4.306 41.379", "Ti 2.464 0.499 42.938", "Ti 5.565 6.344 43.834", "Si 4.046 4.374 44.209", "Si 4.740 5.311 41.680", "Si 3.982 2.467 42.602", "Ti 5.539 0.287 39.170", "Ti 0.909 6.141 40.026", "Si 6.990 4.340 40.477", "Si 7.066 2.334 39.066", "Si 6.293 1.379 41.383", "Ti 6.310 9.157 42.975", "Ti 1.717 3.456 43.843", "Si 0.180 1.515 44.238", "Si 0.859 2.430 41.706", "Si 0.127 11.156 42.688", "Ti 1.539 9.011 39.182", "Ti 4.736 3.364 40.068", "Si 3.208 1.419 40.447", "Si 3.116 11.001 39.068", "Si 2.390 10.050 41.391", "Ti 2.454 6.279 42.959", "Ti 5.562 0.557 43.862", "Si 4.027 10.153 44.234", "Si 4.690 11.066 41.708", "Si 3.981 8.251 42.633", "Ti 5.570 6.324 39.160", "Ti 0.888 0.459 40.163", "Si 7.080 10.033 40.670", "Si 6.706 9.175 38.554", "Si 6.286 7.250 41.322", "Ti 6.304 3.389 42.945", "Ti 1.711 9.206 43.854", "Si 0.184 7.255 44.225", "Si 0.868 8.129 41.669", "Si 0.132 5.358 42.611", "Si 3.283 1.521 45.115", "Ti 3.290 9.270 46.703", "Ti 6.403 3.544 47.595", "Si 4.872 1.588 47.964", "Si 5.558 2.528 45.438", "Si 4.819 11.232 46.355", "Si 4.126 10.286 48.872", "Ti 4.119 6.479 50.450", "Ti 7.243 0.750 51.350", "Si 5.714 10.343 51.711", "Si 6.411 11.287 49.181", "Si 5.654 8.439 50.104", "Si 4.971 7.536 52.580", "Ti 4.974 3.731 54.163", "Si 7.246 8.537 52.907", "Si 6.501 5.692 53.809", "Si 7.137 10.178 45.141", "Ti 7.141 6.381 46.703", "Ti 2.553 0.657 47.596", "Si 1.024 10.248 47.968", "Si 1.709 11.179 45.443", "Si 0.969 8.343 46.348", "Si 0.275 7.399 48.870", "Ti 0.271 3.592 50.449", "Ti 3.393 9.412 51.350", "Si 1.865 7.455 51.710", "Si 2.560 8.399 49.181", "Si 1.805 5.549 50.106", "Si 1.121 4.649 52.580", "Ti 1.124 0.843 54.163", "Si 3.396 5.649 52.907", "Si 2.651 2.805 53.809", "Si 3.284 7.298 45.125", "Ti 3.294 3.498 46.695", "Ti 6.403 9.315 47.602", "Si 4.873 7.357 47.967", "Si 5.558 8.289 45.449", "Si 4.818 5.463 46.340", "Si 4.127 4.511 48.867", "Ti 4.120 0.705 50.452", "Ti 7.243 6.523 51.352", "Si 5.715 4.566 51.711", "Si 6.410 5.513 49.181", "Si 5.655 2.664 50.102", "Si 4.971 1.762 52.580", "Ti 4.974 9.505 54.163", "Si 7.246 2.762 52.907", "Si 6.501 11.466 53.809", "Si 7.133 4.417 45.113", "Ti 7.140 0.613 46.700", "Ti 2.555 6.428 47.599", "Si 1.020 4.477 47.970", "Si 1.712 5.407 45.443", "Si 0.973 2.573 46.355", "Si 0.277 1.624 48.869", "Ti 0.271 9.368 50.449", "Ti 3.395 3.637 51.348", "Si 1.866 1.680 51.710", "Si 2.560 2.625 49.179", "Si 1.805 11.325 50.103", "Si 1.121 10.423 52.580", "Ti 1.124 6.618 54.163", "Si 3.396 11.424 52.907", "Si 2.651 8.579 53.809"], "doped": ["Si 1.613 9.619 7.831", "Si 1.961 11.544 9.117", "Si 3.882 7.693 10.478", "Si 3.847 9.618 11.839", "Si 5.773 5.768 13.201", "Si 5.777 7.692 14.563", "Si 7.702 3.842 15.926", "Si 7.704 5.766 17.289", "Si 1.613 1.920 7.832", "Si 1.961 3.844 9.117", "Si 3.882 11.543 10.478", "Si 3.847 1.919 11.839", "Si 5.773 9.617 13.201", "Si 5.777 11.542 14.564", "Si 7.702 7.691 15.926", "Si 7.704 9.616 17.288", "Si 1.613 5.769 7.831", "Si 1.961 7.694 9.117", "Si 3.882 3.843 10.478", "Si 3.847 5.768 11.839", "Si 5.773 1.918 13.201", "Si 5.777 3.843 14.563", "Si 7.702 11.541 15.926", "Si 7.704 1.917 17.289", "Si 5.462 9.619 7.832", "Si 5.810 11.544 9.117", "Si 0.032 7.693 10.478", "Si 7.697 9.618 11.839", "Si 1.923 5.768 13.201", "Si 1.927 7.692 14.563", "Si 3.852 3.842 15.926", "Si 3.854 5.766 17.289", "Si 5.462 1.920 7.832", "Si 5.811 3.844 9.117", "Si 0.032 11.543 10.478", "Si 7.697 1.918 11.839", "Si 1.923 9.617 13.201", "Si 1.927 11.542 14.563", "Si 3.852 7.691 15.926", "Si 3.854 9.616 17.288", "Si 5.462 5.769 7.832", "Si 5.810 7.694 9.117", "Si 0.032 3.843 10.478", "Si 7.697 5.768 11.839", "Si 1.923 1.918 13.201", "Si 1.927 3.843 14.563", "Si 3.852 11.541 15.926", "Si 3.854 1.917 17.288", "H 0.140 9.620 7.628", "H 2.180 9.619 6.458", "H 0.139 1.919 7.629", "H 2.179 1.920 6.459", "H 0.139 5.769 7.628", "H 2.180 5.769 6.458", "H 6.028 9.619 6.459", "H 3.989 9.619 7.630", "H 3.989 1.920 7.630", "H 6.028 1.920 6.458", "H 6.028 5.769 6.459", "H 3.989 5.769 7.631", "Si 1.930 1.917 18.651", "Si 1.932 3.841 20.016", "Si 3.858 11.540 21.375", "Si 3.859 1.914 22.739", "Si 5.785 9.615 24.100", "Si 5.784 11.536 25.467", "Si 7.714 7.694 26.833", "Si 7.714 9.619 28.203", "Si 1.948 5.766 29.544", "Si 1.933 7.681 30.921", "Si 3.863 3.809 32.269", "Si 1.930 5.766 18.652", "Si 1.932 7.690 20.014", "Si 3.857 3.841 21.379", "Si 3.860 5.766 22.742", "Si 5.784 1.913 24.104", "Si 5.787 3.836 25.467", "Si 7.710 11.535 26.827", "Si 0.018 1.908 28.189", "Si 1.940 9.617 29.573", "Si 1.955 11.537 30.955", "Si 3.870 7.681 32.263", "Si 1.930 9.615 18.651", "Si 1.932 11.541 20.013", "Si 3.858 7.689 21.377", "Si 3.859 9.615 22.738", "Si 5.786 5.765 24.107", "Si 5.789 7.694 25.466", "Si 0.017 3.835 26.827", "Si 0.018 5.762 28.186", "Si 1.938 1.900 29.561", "Si 1.946 3.838 30.898", "Si 3.896 0.015 32.327", "Si 5.779 1.917 18.650", "Si 5.781 3.841 20.015", "Si 7.706 11.540 21.374", "Si 7.708 1.913 22.740", "Si 1.933 9.617 24.098", "Si 1.937 11.537 25.467", "Si 3.857 7.696 26.817", "Si 3.859 9.608 28.198", "Si 5.778 5.766 29.526", "Si 5.794 7.669 30.908", "Si 7.711 3.889 32.233", "Si 5.779 5.766 18.651", "Si 5.781 7.691 20.014", "Si 7.706 3.840 21.378", "Si 7.707 5.765 22.740", "Si 1.935 1.912 24.101", "Si 1.936 3.837 25.460", "Si 3.861 11.535 26.834", "Si 3.862 1.913 28.195", "Si 5.784 9.608 29.560", "Si 5.783 11.541 30.912", "Si 7.708 7.646 32.293", "Si 5.779 9.615 18.650", "Si 5.781 11.541 20.012", "Si 7.706 7.690 21.377", "Si 7.708 9.617 22.736", "Si 1.933 5.765 24.102", "Si 1.932 7.693 25.460", "Si 3.859 3.835 26.824", "Si 3.858 5.771 28.168", "Si 5.794 1.917 29.550", "Si 5.779 3.856 30.894", "Si 7.697 11.525 32.275", "Si 3.840 5.742 33.596", "Si 5.900 1.979 35.056", "Si 5.739 3.900 36.514", "Si 0.138 11.009 37.832", "Si 3.926 9.595 33.634", "Si 5.708 5.712 34.992", "Si 5.700 7.593 36.405", "Si 7.672 4.697 37.792", "Si 3.888 1.942 33.729", "Si 5.823 9.569 35.062", "Si 5.937 -0.013 36.341", "Si 0.141 7.104 37.609", "Si 0.015 5.739 33.710", "Si 1.829 1.976 34.939", "Si 1.883 3.813 36.444", "Si 3.847 0.615 37.148", "Si 7.703 9.578 33.629", "Si 1.994 5.735 35.056", "Si 2.025 7.736 36.329", "Si 3.814 2.926 37.642", "Si 7.681 1.963 33.538", "Si 1.970 9.608 34.915", "Si 1.800 -0.006 36.203", "Si 3.785 7.634 37.922", "Ti 1.642 3.321 39.187", "Ti 4.662 9.113 40.066", "Si 3.153 7.183 40.527", "Si 3.235 5.354 38.982", "Si 2.450 4.304 41.373", "Ti 2.462 0.497 42.938", "Ti 5.558 6.343 43.833", "Si 4.040 4.378 44.209", "Si 4.704 5.312 41.678", "Si 3.975 2.468 42.603", "Ti 5.598 0.402 39.177", "Ti 0.884 6.149 40.012", "Si 7.005 4.322 40.490", "S 7.149 2.272 38.893", "Si 6.267 1.370 41.447", "Ti 6.307 9.159 42.957", "Ti 1.716 3.457 43.850", "Si 0.172 1.518 44.237", "Si 0.872 2.417 41.750", "Si 0.129 11.151 42.689", "Ti 1.573 8.989 39.168", "Ti 4.740 3.363 40.074", "Si 3.168 1.455 40.439", "Si 3.142 11.021 39.085", "Si 2.381 10.052 41.379", "Ti 2.452 6.280 42.954", "Ti 5.555 0.554 43.860", "Si 4.024 10.148 44.227", "Si 4.673 11.061 41.699", "Si 3.972 8.254 42.623", "Ti 5.540 6.288 39.176", "Ti 0.841 0.504 40.111", "Si 7.058 10.082 40.634", "Si 6.712 8.970 38.623", "Si 6.281 7.227 41.325", "Ti 6.299 3.400 42.927", "Ti 1.705 9.209 43.844", "Si 0.178 7.258 44.218", "Si 0.852 8.132 41.663", "Si 0.130 5.369 42.613", "Si 3.282 1.522 45.112", "Ti 3.290 9.271 46.700", "Ti 6.403 3.546 47.591", "Si 4.871 1.588 47.959", "Si 5.558 2.526 45.435", "Si 4.818 11.234 46.344", "Si 4.124 10.288 48.869", "Ti 4.119 6.478 50.448", "Ti 7.242 0.749 51.349", "Si 5.714 10.342 51.710", "Si 6.409 11.289 49.176", "Si 5.652 8.438 50.101", "Si 4.971 7.536 52.580", "Ti 4.974 3.731 54.163", "Si 7.246 8.537 52.907", "Si 6.501 5.692 53.809", "Si 7.132 10.178 45.132", "Ti 7.140 6.383 46.697", "Ti 2.551 0.658 47.595", "Si 1.019 10.250 47.965", "Si 1.708 11.175 45.442", "Si 0.967 8.347 46.345", "Si 0.274 7.400 48.867", "Ti 0.271 3.592 50.448", "Ti 3.392 9.412 51.349", "Si 1.865 7.455 51.711", "Si 2.558 8.399 49.181", "Si 1.803 5.552 50.102", "Si 1.121 4.649 52.580", "Ti 1.124 0.843 54.163", "Si 3.396 5.649 52.907", "Si 2.651 2.805 53.809", "Si 3.282 7.301 45.119", "Ti 3.292 3.498 46.691", "Ti 6.398 9.316 47.596", "Si 4.871 7.360 47.963", "Si 5.555 8.292 45.440", "Si 4.817 5.462 46.339", "Si 4.125 4.512 48.864", "Ti 4.120 0.706 50.449", "Ti 7.242 6.524 51.350", "Si 5.713 4.566 51.710", "Si 6.409 5.512 49.180", "Si 5.654 2.663 50.101", "Si 4.971 1.762 52.580", "Ti 4.974 9.505 54.163", "Si 7.246 2.762 52.907", "Si 6.501 11.466 53.809", "Si 7.131 4.420 45.105", "Ti 7.139 0.613 46.698", "Ti 2.552 6.431 47.597", "Si 1.019 4.479 47.966", "Si 1.708 5.413 45.441", "Si 0.972 2.573 46.355", "Si 0.274 1.624 48.867", "Ti 0.268 9.368 50.448", "Ti 3.393 3.638 51.345", "Si 1.865 1.680 51.710", "Si 2.558 2.624 49.179", "Si 1.804 11.325 50.103", "Si 1.121 10.423 52.580", "Ti 1.124 6.618 54.163", "Si 3.396 11.424 52.907", "Si 2.651 8.579 53.809"]}, "notes_on_the_results": {"warnings": ["On one or more of the main sites, an atom beside S bonds to one beside its copy in the next cell. A lone dopant may not be able to take that form, so any values at the lower density are the better guide."]}, "run_times": ["r²SCAN relaxation in our DFT code, 51 runs (254 to 255 atoms): 358 to 1,138 s each on 16 vCPUs (AMD EPYC).", "search of the dopant's sites with the learned potential PET-MAD (254 atoms): 1,582 s on 16 vCPUs (AMD EPYC).", "r²SCAN single point in our DFT code, 17 runs (2 to 254 atoms): 3 to 870 s each on 16 vCPUs (AMD EPYC).", "r²SCAN single point in our DFT code, 14 runs (254 to 508 atoms): 426 to 1,419 s each on 32 vCPUs (AMD EPYC).", "HSE06 single point in our DFT code, 12 runs (254 atoms): 157 to 939 s each on 32 vCPUs (AMD EPYC).", "r²SCAN relaxation in our DFT code, 4 runs (508 atoms): 870 to 1,094 s each on 32 vCPUs (AMD EPYC).", "r²SCAN band edges of a bulk crystal in our DFT code, 2 runs (2 atoms): 5 s each on 16 vCPUs (AMD EPYC).", "HSE06 band edges of a bulk crystal in our DFT code (2 atoms): 7 s on 16 vCPUs (AMD EPYC)."]}